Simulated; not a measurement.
{"material": "amorphous SiO₂/largely crystalline HfO₂ with an oxide layer of 50% Ba and 50% La, at 3.6×10¹⁴ cations/cm²", "family": "thinner and thicker dipole layers between amorphous silica and largely crystalline hafnia", "design": {"dopant": "La", "codopant": "Ba", "share": 50, "cations": 4}, "added_cations_1e14_per_cm2": {"Ba": 1.81, "La": 1.81}, "method": "Learned potentials made this structure. NEP89 quenched the two films, and PET-MAD relaxed them, and then, with every mass set to 25 u, melted the middle of the stack at 5000 K, held it at 3200 K for 4.5 ps, cooled it to 1400 K in 9 ps and then to 100 K, and relaxed it. r²SCAN at 500 eV (PAW, Γ point, dipole correction) then relaxed it for up to 12 steps, towards 0.12 eV/Å. Atoms tagged 0 stayed where the potentials put them, and those tagged 2 moved as one body. The undoped stacks' and crystalline oxides' values were calculated beforehand in the DFT code, with the same PAW files. A threshold shift is the vacuum step of a blank, which is the same stack with a layer of HfO₂, less this stack's. The blank's layer has as many cations as this one. What HSE06 adds to the blank is taken from a blank with eight. No cell was tested for whether bonds still join the silica to the hafnia.", "check_against_measurements": "At this dose the method failed its check. With La, Al and Y, mean shifts from the blank were 0.165 V off, where predicting no shift gives 0.166, though the three came out in the measured order. From the stack with no layer, which wasn't the check's zero, they were 0.05 V off. The measured values were interpolated or scaled from other doses, and the other elements and quantities are unchecked at this one. No measured shift was compared for Ba. Measured with La alone, in other stacks: −55 mV for each 10¹⁴/cm² (Suarez-Segovia et al., IEEE Electron Device Letters), and −0.35 V from a cap of unknown dose (Sato et al., VLSI Symposium 2008).", "limits": "There is no silicon channel, gate metal or fixed charge, and the layer was put at the interface by hand. The potentials have no explicit long-range electrostatics. PET-MAD's energies favour large dipoles more than r²SCAN's do, so it probably exaggerates differences between layers. The slab's free faces can set its gap. The melt's height is fixed by an assumed volume for each oxide, which the added thickness mostly repeats.", "note": "This is one small glass. Its step scatters from glass to glass by 0.6 to 1.2 V, depending on the layer, so only the mean of many is a prediction. A state's shares are as the DFT code divides it among the atoms, and another division would give other shares.", "zero_of_the_shifts": "The blank only adds HfO₂ to HfO₂, which should shift nothing, yet its vacuum step lies 0.21 ± 0.05 V from that of the stack with no layer, for an unknown cause. So the zero of these shifts is unsure by about that much, and those from the blank were mostly more negative than the measured ones.", "threshold_shift_of_all_cells_V": {"mean": -0.642, "standard_error": 0.069, "cells": 128, "mean_from_the_stack_with_no_layer": -0.429}, "r2SCAN": {"vacuum_step_hafnia_less_silica_eV": -2.912, "slab_gap_eV": 2.845, "highest_filled_state_shares": {"O": 0.95, "Si": 0.03, "Hf": 0.0, "Ba": 0.0, "La": 0.02}, "lowest_empty_state_shares": {"O": 0.4, "Si": 0.0, "Hf": 0.6, "Ba": 0.0, "La": 0.0}, "threshold_shift_V": 2.249, "largest_force_left_eV_per_angstrom": 0.065, "dopants": {"Ba": {"effective_coordination_number": 5.05, "oxygen_bond_angstrom": 2.726, "share_of_its_oxygens_on_Si": 0.5, "share_of_its_oxygens_on_Hf": 0.7}, "La": {"effective_coordination_number": 4.03, "oxygen_bond_angstrom": 2.314, "share_of_its_oxygens_on_Si": 0.67, "share_of_its_oxygens_on_Hf": 0.33}}, "Si_O_Si_bridges": 41, "oxygens_on_one_Si": 14, "O_O_bonds": 0}, "structure_from_the_learned_potentials": {"cell_angstrom": [10.5, 10.5, 28.0], "elements": "O O O O O O O O O Si O O Si Si O Si Si Si O O O O O O O Si O O O O O Si O O O O O O O O O O Si Si Si O Si O O O Si O O O Si Si O O Si Si Si O Si O Si Si O O Si O Si Si O Hf O O Hf Hf Hf O O Hf Hf O O O O Hf O O O O Hf Hf Hf Hf Hf O O O O Hf Hf O O O Hf O Hf O O O Hf Hf O O Hf O O Hf O Hf O O O Hf Hf O O O O O O Hf O O O O O O O O O O O O Ba Ba La O O O La", "tags": "011011101101010001010010001001110010000111001101111111010001000001001111211122121221111211221111112221122222122211212222221212211111221222121111111111111", "positions_angstrom": [[2.528, 2.356, 7.745], [1.929, 0.064, 9.879], [9.892, 0.096, 10.543], [9.384, 2.866, 5.472], [4.017, 2.618, 12.731], [10.433, 5.565, 15.015], [1.11, 0.969, 12.342], [5.701, 1.542, 8.13], [5.432, 1.668, 10.692], [1.678, 7.344, 9.969], [9.777, 0.232, 5.742], [1.688, 5.884, 10.559], [1.121, 2.605, 8.519], [0.802, 0.816, 10.785], [4.651, 5.591, 5.202], [5.046, 5.304, 8.356], [5.757, 1.38, 6.517], [9.594, 9.203, 9.723], [10.267, 6.33, 7.557], [9.087, 3.627, 12.048], [6.161, 8.542, 7.86], [0.676, 4.146, 8.362], [2.65, 8.296, 10.948], [8.3, 8.687, 6.19], [2.06, 7.514, 8.343], [2.782, 2.344, 6.126], [3.726, 0.026, 11.734], [6.246, 7.569, 5.417], [6.214, 5.723, 7.325], [8.274, 8.472, 10.164], [0.264, 8.139, 10.068], [9.013, 5.13, 15.697], [2.756, 3.814, 5.438], [6.211, 10.37, 6.043], [7.515, 2.981, 9.952], [10.495, 1.789, 7.677], [9.468, 9.701, 8.196], [2.093, 6.323, 6.033], [4.251, 1.66, 5.904], [4.119, 9.438, 9.094], [0.968, 2.326, 10.111], [5.723, 8.443, 10.715], [6.706, 8.83, 6.363], [8.045, 3.649, 6.058], [3.206, 9.715, 10.385], [7.183, 5.336, 11.453], [3.29, 5.213, 6.021], [3.347, 0.866, 14.811], [2.576, 6.026, 14.536], [4.78, 6.683, 9.163], [4.683, 1.336, 12.082], [5.312, 3.982, 9.249], [1.714, 3.696, 15.66], [0.375, 10.431, 19.092], [1.117, 7.121, 7.072], [8.145, 4.266, 10.795], [1.428, 1.684, 5.477], [7.371, 4.934, 5.23], [9.78, 4.975, 8.324], [1.481, 5.292, 15.454], [6.162, 5.963, 5.719], [6.855, 2.518, 6.082], [9.676, 9.382, 6.625], [8.59, 4.231, 7.498], [10.389, 1.69, 6.046], [5.27, 8.257, 9.192], [3.717, 4.89, 7.551], [0.492, 8.458, 6.38], [7.347, 0.385, 13.64], [9.218, 5.057, 9.835], [6.013, 2.528, 9.445], [8.78, 3.184, 13.578], [3.526, 9.064, 22.798], [0.095, 9.568, 17.328], [0.246, 2.633, 18.358], [8.533, 9.065, 17.615], [1.777, 2.664, 22.368], [1.778, 7.912, 22.365], [3.263, 7.546, 16.046], [7.029, 6.623, 22.734], [3.416, 2.549, 18.39], [3.526, 5.248, 21.267], [5.278, 7.912, 22.366], [5.52, 1.144, 16.777], [4.821, 9.008, 16.738], [1.437, 8.727, 15.982], [7.449, 5.187, 19.069], [0.031, 10.499, 21.267], [7.044, 10.404, 15.21], [9.28, 3.88, 16.739], [0.025, 3.814, 22.791], [5.276, 9.379, 20.978], [1.888, 1.379, 18.696], [7.562, 0.343, 17.198], [5.277, 1.971, 18.593], [4.894, 10.295, 15.184], [8.963, 3.585, 18.773], [8.132, 9.749, 12.925], [0.028, 6.625, 22.734], [3.529, 1.374, 22.74], [1.778, 4.128, 20.976], [0.206, 2.343, 16.224], [5.298, 5.618, 18.326], [8.78, 9.383, 20.974], [1.78, 1.401, 20.786], [8.781, 6.654, 20.78], [8.777, 2.662, 22.361], [0.028, 9.066, 22.792], [8.489, 7.1, 18.479], [7.025, 3.812, 22.787], [5.274, 1.4, 20.78], [7.029, 1.373, 22.731], [1.649, 6.541, 18.741], [4.924, 8.948, 18.692], [5.277, 6.651, 20.782], [10.119, 2.681, 14.318], [5.276, 2.662, 22.361], [8.777, 4.131, 20.973], [8.783, 1.403, 20.778], [0.027, 5.248, 21.266], [1.78, 6.65, 20.782], [7.028, 10.496, 21.265], [9.432, 0.708, 16.479], [3.528, 3.815, 22.793], [3.15, 7.878, 18.268], [7.027, 5.248, 21.265], [3.528, 10.497, 21.271], [8.429, 6.298, 16.633], [4.659, 6.125, 16.554], [6.416, 7.516, 18.555], [3.472, 5.402, 19.184], [1.441, 0.831, 16.797], [1.78, 9.376, 20.974], [8.779, 7.915, 22.362], [6.449, 10.409, 18.939], [3.527, 6.623, 22.738], [0.028, 1.373, 22.737], [5.275, 4.129, 20.971], [7.678, 2.127, 18.28], [7.028, 9.064, 22.791], [3.627, 0.051, 19.154], [10.368, 5.272, 19.152], [7.722, 1.967, 13.632], [5.701, 0.533, 13.22], [0.033, 7.762, 18.396], [1.79, 6.036, 16.855], [4.376, 3.434, 15.318], [1.705, 4.039, 12.076], [1.923, 9.943, 13.804], [5.602, 3.766, 17.787], [3.843, 8.701, 14.439], [8.155, 4.47, 14.464], [7.344, 7.662, 11.896]]}, "structure_after_r2SCAN": {"cell_angstrom": [10.5, 10.5, 28.0], "elements": "O O O O O O O O O Si O O Si Si O Si Si Si O O O O O O O Si O O O O O Si O O O O O O O O O O Si Si Si O Si O O O Si O O O Si Si O O Si Si Si O Si O Si Si O O Si O Si Si O Hf O O Hf Hf Hf O O Hf Hf O O O O Hf O O O O Hf Hf Hf Hf Hf O O O O Hf Hf O O O Hf O Hf O O O Hf Hf O O Hf O O Hf O Hf O O O Hf Hf O O O O O O Hf O O O O O O O O O O O O Ba Ba La O O O La", "tags": "011011101101010001010010001001110010000111001101111111010001000001001111211122121221111211221111112221122222122211212222221212211111221222121111111111111", "positions_angstrom": [[2.528, 2.356, 7.745], [1.831, 0.016, 9.734], [9.8, 0.057, 10.521], [9.384, 2.866, 5.472], [4.069, 2.536, 12.661], [10.48, 5.342, 14.81], [1.117, 0.789, 12.257], [5.701, 1.542, 8.13], [5.542, 1.655, 10.661], [1.637, 7.345, 9.953], [9.777, 0.232, 5.742], [1.675, 5.91, 10.584], [1.121, 2.605, 8.519], [0.736, 0.745, 10.71], [4.651, 5.591, 5.202], [5.046, 5.304, 8.356], [5.757, 1.38, 6.517], [9.522, 9.151, 9.702], [10.267, 6.33, 7.557], [9.155, 3.504, 11.914], [6.161, 8.542, 7.86], [0.676, 4.146, 8.362], [2.6, 8.343, 10.922], [8.3, 8.687, 6.19], [2.06, 7.514, 8.343], [2.782, 2.344, 6.126], [3.698, 0.049, 11.535], [6.246, 7.569, 5.417], [6.214, 5.723, 7.325], [8.219, 8.331, 10.034], [0.221, 8.125, 10.085], [9.069, 4.885, 15.504], [2.756, 3.814, 5.438], [6.211, 10.37, 6.043], [7.585, 2.945, 9.832], [10.495, 1.789, 7.677], [9.468, 9.701, 8.196], [2.093, 6.323, 6.033], [4.251, 1.66, 5.904], [4.034, 9.382, 8.946], [0.94, 2.28, 10.103], [5.642, 8.549, 10.673], [6.706, 8.83, 6.363], [8.045, 3.649, 6.058], [3.144, 9.72, 10.226], [7.16, 5.17, 11.447], [3.29, 5.213, 6.021], [3.36, 0.564, 14.574], [2.622, 5.767, 14.311], [4.798, 6.672, 9.191], [4.715, 1.265, 11.971], [5.335, 3.979, 9.245], [1.753, 3.45, 15.447], [0.447, 10.139, 18.874], [1.117, 7.121, 7.072], [8.176, 4.193, 10.73], [1.428, 1.684, 5.477], [7.371, 4.934, 5.23], [9.78, 4.975, 8.324], [1.528, 5.042, 15.241], [6.162, 5.963, 5.719], [6.855, 2.518, 6.082], [9.676, 9.382, 6.625], [8.59, 4.231, 7.498], [10.389, 1.69, 6.046], [5.238, 8.268, 9.152], [3.717, 4.89, 7.551], [0.492, 8.458, 6.38], [7.354, 0.209, 13.422], [9.21, 5.084, 9.828], [6.06, 2.527, 9.403], [8.798, 2.988, 13.401], [3.589, 8.784, 22.57], [0.163, 9.316, 17.09], [0.301, 2.354, 18.157], [8.599, 8.814, 17.399], [1.84, 2.383, 22.14], [1.841, 7.632, 22.138], [3.338, 7.305, 15.822], [7.092, 6.343, 22.506], [3.475, 2.291, 18.19], [3.589, 4.968, 21.039], [5.34, 7.631, 22.138], [5.538, 0.881, 16.578], [4.872, 8.758, 16.522], [1.525, 8.458, 15.756], [7.515, 4.924, 18.856], [0.094, 10.218, 21.039], [7.092, 10.233, 14.996], [9.371, 3.645, 16.546], [0.088, 3.534, 22.563], [5.339, 9.098, 20.75], [1.956, 1.111, 18.468], [7.625, 0.083, 16.972], [5.338, 1.706, 18.376], [4.922, 10.069, 14.968], [9.024, 3.311, 18.551], [8.129, 9.551, 12.735], [0.091, 6.344, 22.506], [3.592, 1.094, 22.512], [1.841, 3.847, 20.748], [0.264, 2.08, 16.011], [5.36, 5.363, 18.117], [8.843, 9.102, 20.746], [1.842, 1.121, 20.558], [8.844, 6.373, 20.552], [8.84, 2.381, 22.133], [0.091, 8.785, 22.564], [8.555, 6.86, 18.254], [7.088, 3.532, 22.559], [5.337, 1.119, 20.552], [7.092, 1.092, 22.503], [1.708, 6.279, 18.512], [4.982, 8.685, 18.453], [5.34, 6.37, 20.554], [10.109, 2.459, 14.16], [5.339, 2.382, 22.133], [8.84, 3.85, 20.745], [8.846, 1.122, 20.55], [0.09, 4.967, 21.038], [1.843, 6.369, 20.555], [7.091, 10.216, 21.037], [9.49, 0.453, 16.266], [3.59, 3.535, 22.566], [3.213, 7.614, 18.069], [7.089, 4.967, 21.038], [3.59, 10.217, 21.044], [8.472, 6.055, 16.425], [4.728, 5.874, 16.351], [6.486, 7.267, 18.347], [3.534, 5.132, 18.966], [1.497, 0.558, 16.593], [1.843, 9.096, 20.746], [8.842, 7.634, 22.134], [6.512, 10.151, 18.724], [3.59, 6.342, 22.51], [0.091, 1.093, 22.51], [5.338, 3.849, 20.744], [7.73, 1.871, 18.05], [7.091, 8.783, 22.563], [3.682, -0.22, 18.944], [10.447, 5.001, 18.94], [7.722, 1.787, 13.38], [5.702, 0.364, 13.051], [0.099, 7.5, 18.156], [1.863, 5.77, 16.638], [4.446, 3.255, 15.127], [1.794, 3.972, 11.984], [2.01, 9.587, 13.442], [5.662, 3.515, 17.601], [3.966, 8.417, 14.217], [8.16, 4.238, 14.318], [7.235, 7.514, 11.747]]}, "run_times": ["melt and quench of 2 cells with the learned potential PET-MAD, 64 runs (153 atoms): 1,863 to 4,908 s each on 4 vCPUs (AMD EPYC, Intel Xeon).", "r²SCAN relaxation, 128 runs (153 atoms): 119 to 816 s each on 16 vCPUs (AMD EPYC, Intel Xeon).", "HSE06 single point, 4 runs (153 atoms): 329 to 444 s each on 16 vCPUs (AMD EPYC)."]}